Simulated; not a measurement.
{"formula": "Fe10GaAl5", "space_group": "I422", "property": "magnetic ground state among collinear orders", "method": {"name": "r²SCAN", "program": "dft", "known_error": "On metals of V to Ni other than oxides and halides in our tests, it told rightly whether a magnet has a net moment or is an antiferromagnet in 82 of 96, made strong magnets' net moments 14% too large on average, and gave moments to 13 of 22 that have no magnetic order. Its competing phases and elements may have used any of our builds. Put on one zero, their energies agreed within 0.13 meV per atom in nine of ten, but about one magnetic run in fifty ended in another state."}, "notes": ["The moments are spins alone, and a site's is that within a sphere whose radius is about 0.4 of its atom's shortest bond.", "A label such as Fe1 counts that element's sites, in the structure's order.", "Moments that are too large can reverse the polarisation's sign, as they do in iron.", "r²SCAN puts the magnetic metals Cr, Fe and Co too low in energy beside many of their compounds, so one that has been made can seem unstable, most of all where that element is among its competing phases.", "In our tests r²SCAN made most magnetic metals' net moments too large, a few by over half. A weak moment can be several times too large, and even a large one may not be real."], "caution": "Some of these results are doubtful; see the notes after them.", "structure": {"cell": {"a": 9.306, "c": 4.665}, "sites": [["Fe", "4c", 0, 0.5, 0], ["Fe", "16k", 0.0706, 0.236, 0.2481], ["Ga", "2a", 0, 0, 0], ["Al", "2b", 0, 0, 0.5], ["Al", "8j", 0.1722, 0.6722, 0.25]], "relaxed_in": "r²SCAN", "starting_structure": "a calculated one from the Alexandria database"}, "values": {"magnetic_order": "ferromagnetic", "kind_of_order_is_decided_in_this_method": false, "net_moment_μB_per_formula_unit": 23.8, "magnetisation_T": 1.37, "site_moments_μB": {"Fe1": 2.68, "Fe2": 2.58, "Ga": -0.07, "Al1": -0.08, "Al2": -0.13}, "spin_polarisation_at_fermi_level_percent": -34, "list_of_orders": [{"order": "parallel spins", "energy_meV_per_magnetic_atom": 0}, {"order": "spins opposed in none of the Fe1–Fe1 pairs at 2.33 Å, none of the Fe1–Fe2 pairs at 2.80 Å, half of the Fe2–Fe2 pairs at 3.18 Å and none of the Fe1–Fe2 pairs at 6.35 Å", "energy_meV_per_magnetic_atom": 5.2}, {"order": "spins opposed in none of the Fe1–Fe1 pairs at 2.33 Å, none of the Fe1–Fe2 pairs at 2.80 Å, all of the Fe2–Fe2 pairs at 3.18 Å and none of the Fe1–Fe2 pairs at 6.35 Å", "energy_meV_per_magnetic_atom": 33}, {"order": "spins opposed in all of the Fe1–Fe1 pairs at 2.33 Å, half of the Fe1–Fe2 pairs at 2.80 Å, none of the Fe2–Fe2 pairs at 3.18 Å and none of the Fe1–Fe2 pairs at 6.35 Å", "energy_meV_per_magnetic_atom": 187}]}, "ground_state": {"method": "r²SCAN", "program": "dft", "energy_above_hull_meV_per_atom": 133}, "notes_on_the_results": {"notes": ["By their coarse meshes of k-points, the list's energies can be several meV off.", "The polarisation is averaged over about 0.1 eV, and is negative since it favours the minority spin.", "The magnetic order is undecided, since the lowest states are too close to rank with confidence. One of them has opposed spins and no net moment, and the values are for another.", "This is the lowest state found from 13 collinear starts. The list's distances and energies, per Fe, are from rougher runs with fewer k-points, on the structure relaxed from parallel spins. With the two compared states relaxed and with the full k-points, the best other state lies 3.3 meV per Fe higher. The list leaves out further states, from +139 up."]}}